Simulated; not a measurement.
{"material": "amorphous Ti₀.₉Lu₀.₁O₁.₉₅ on monolayer MoSe₂", "family": "amorphous insulators on monolayer channels", "design": {"channel": "MoSe2", "host": "Ti", "guest": "Lu", "share": 0.1, "nitrogen": 0}, "what": "one periodic stack of amorphous Ti₀.₉Lu₀.₁O₁.₉₅ and monolayer MoSe₂, with two interfaces", "formula": "Lu4Mo12Ti37H8O84Se24", "method": "A stack is periodic, with one perfect trigonal prismatic sheet of 12 formula units between the two faces of a film of the insulator. The film was melted and quenched alone by the learned potential PET-MAD, with every mass set to 25 u, and four hydrogens on each face, which extra anions balance (two H₂O in an oxide). Restraints kept it within 21 Å, the anions apart, and each hydrogen on an anion near its face. That potential, with D3's dispersion, laid the sheet on the film and set the stack's height. Then r²SCAN+rVV10 relaxed its atoms for up to about eight steps at Γ, and r²SCAN at one other k-point lined up the sheet and the film's middle by the potentials at their atoms. The insulator's edges are medians over 6 cells of the glass alone, which PET-MAD quenched and r²SCAN relaxed. They are from PBE0 with 1/ε∞ of exact exchange, in one snapshot of PET-MAD's zero-point and 300 K vibrations. The sheet is cut from the 2H crystal, as r²SCAN+rVV10 relaxes that. Its edges are the free sheet's in HSE06, each moved as spin–orbit coupling moves r²SCAN's. The code is our DFT code, but for the crystal, the spin–orbit shifts and the glass's ε∞, which are VASP's.", "check_against_measurements": {"summary": "This method failed its check, against 20 barriers for holes by photoemission on MoS₂ and WS₂ of one or more layers. A change of insulator was 1.31 eV off (root mean square), where 0.5 was allowed and predicting no change gives 1.28. The values were 1.0 eV off, and the worst, one each of TiO₂ and ZnO, 2.5 eV. Three changes of channel on silica were 0.95 eV off, against 0.57. Six conduction edges by internal photoemission were from 0.4 eV too low to 1.4 eV too high. These figures are from before hydrogen was tethered to the anions in the melt. The channel's gap, which the barrier for electrons subtracts, is unchecked, as are the density, the permittivity and the bonds.", "properties": {}}, "caveats": ["The barriers rest on the dipoles of the film's faces, which the potential and the assumed amount of hydrogen set, and the standard errors leave that out. The potential feels no long-range field, and nothing keeps a film unpolarised. So a stack's barriers are for the film's middle, between faces whose own can differ by 2 eV. An insulator that is grown on a sheet may meet it quite differently, and its screening of the sheet's gap isn't included.", "A stack has a gap if r²SCAN gives it over 0.3 eV at its one k-point. The others are averaged in, and the mean is unsound if they are the majority.", "By our own rule, a cell is partly crystallised if its cations' strongest Bragg peak is over half a perfect crystal's. Glassy ones have 0.15 to 0.4 of it, and some lie between.", "The hybrid's gaps of these glasses can miss those of real films by about 2 eV either way. Silica's is 9.9 eV against a measured 8.9 (Afanas'ev and Stesmans, 2000).", "The quick quench leaves defects in some films, such as molecules of water, or silicon with under four anions."], "this_stack": {"electron_barrier_ev": 0.256, "hole_barrier_ev": 2.675, "r2scan_gap_at_one_k_point_ev": 1.464}, "mean_of_all_stacks": {"electron_barrier_ev": 0.2, "hole_barrier_ev": 2.732, "percent_with_a_gap": 100.0}, "partly_crystallised": false, "strongest_bragg_peak_of_the_cations": 0.244, "closest_pair_across_without_hydrogen": {"atoms": "Se–O", "angstrom": 3.09}, "hydrogens_on_no_anion": 0, "oxygens_with_two_or_more_hydrogens": 2, "quench_ps": 14.4, "structure_from_learned_potential": {"lattice_angstrom": [[11.46, 0.0, 0.0], [-5.73, 9.924, 0.0], [0.0, 0.0, 25.082]], "sites_fractional": [["Mo", 0.1649, 0.6825, 0.0687], ["Se", 0.8314, 0.3489, 0.0024], ["Se", 0.8316, 0.3491, 0.1339], ["Mo", 0.332, 0.0155, 0.0692], ["Se", 0.9988, 0.6829, 0.0029], ["Se", 0.9985, 0.6817, 0.1348], ["Mo", 0.1643, 0.1809, 0.0692], ["Se", 0.8327, 0.8489, 0.003], ["Se", 0.8323, 0.8501, 0.1347], ["Mo", 0.3326, 0.5168, 0.0693], ["Se", 0.9994, 0.1816, 0.0025], ["Se", 0.9981, 0.1827, 0.1346], ["Mo", 0.4996, 0.8496, 0.0692], ["Se", 0.1664, 0.5161, 0.0027], ["Se", 0.1631, 0.5152, 0.1337], ["Mo", 0.5002, 0.3493, 0.0693], ["Se", 0.1653, 0.0151, 0.0032], ["Se", 0.1653, 0.0155, 0.1354], ["Mo", 0.666, 0.6826, 0.0691], ["Se", 0.3318, 0.3485, 0.0043], ["Se", 0.332, 0.3486, 0.1348], ["Mo", 0.8324, 0.016, 0.0687], ["Se", 0.4991, 0.6829, 0.0033], ["Se", 0.5002, 0.6837, 0.1347], ["Mo", 0.6654, 0.1821, 0.0687], ["Se", 0.3326, 0.8494, 0.0031], ["Se", 0.3318, 0.8484, 0.135], ["Mo", 0.8319, 0.5158, 0.0687], ["Se", 0.4984, 0.1824, 0.0031], ["Se", 0.4995, 0.1823, 0.1351], ["Mo", 0.9991, 0.849, 0.0693], ["Se", 0.6651, 0.5156, 0.003], ["Se", 0.6662, 0.5162, 0.1354], ["Mo", 0.9979, 0.3484, 0.0682], ["Se", 0.6655, 0.0154, 0.003], ["Se", 0.6664, 0.0164, 0.1349], ["Ti", 0.9216, 0.0651, 0.5498], ["Ti", 0.7111, 0.7955, 0.5228], ["O", 0.5228, 0.3548, 0.7066], ["Ti", 0.0014, 0.4657, 0.6799], ["O", 0.5743, 0.8425, 0.4109], ["O", 0.2072, 0.3979, 0.5514], ["Ti", 0.7608, 0.233, 0.6485], ["Ti", 0.7496, 0.7853, 0.7575], ["O", 0.3597, 0.5928, 0.4427], ["O", 0.0958, 0.1625, 0.5011], ["Ti", 0.1278, 0.6205, 0.5607], ["O", 0.8424, 0.9586, 0.4898], ["Ti", 0.3658, 0.205, 0.7373], ["O", 0.0295, 0.4731, 0.5177], ["O", 0.038, 0.4842, 0.3441], ["O", 0.1587, 0.99, 0.5774], ["Ti", 0.8214, 0.8893, 0.2914], ["O", 0.2721, 0.0003, 0.4102], ["O", 0.8438, 0.3285, 0.7088], ["O", 0.5626, 0.2515, 0.4251], ["O", 0.2617, 0.2523, 0.2854], ["O", 0.5206, 0.0269, 0.3698], ["Ti", 0.5219, 0.1263, 0.5747], ["O", 0.6389, 0.6209, 0.6694], ["O", 0.3415, 0.1953, 0.4815], ["O", 0.9747, 0.6347, 0.574], ["O", 0.6983, 0.8592, 0.7027], ["O", 0.702, 0.2306, 0.5726], ["Ti", 0.5301, 0.6629, 0.4147], ["O", 0.7427, 0.7222, 0.2549], ["O", 0.2993, 0.687, 0.5342], ["O", 0.1049, 0.3683, 0.4345], ["O", 0.7656, 0.2668, 0.3353], ["O", 0.3977, 0.8385, 0.7059], ["O", 0.8338, 0.4434, 0.4253], ["O", 0.8436, 0.7178, 0.7281], ["Ti", 0.3966, 0.3413, 0.333], ["O", 0.0881, 0.9268, 0.4758], ["O", 0.2933, 0.4915, 0.3443], ["O", 0.4123, 0.9363, 0.5844], ["Ti", 0.5795, 0.4529, 0.5718], ["O", 0.3184, 0.542, 0.2314], ["O", 0.8647, 0.7576, 0.5183], ["O", 0.0966, 0.3535, 0.671], ["O", 0.199, 0.8697, 0.6717], ["Ti", 0.4606, 0.5023, 0.8254], ["O", 0.019, 0.226, 0.3329], ["O", 0.3554, 0.8634, 0.4515], ["Ti", 0.9391, 0.3173, 0.313], ["Lu", 0.8285, 0.4306, 0.5423], ["O", 0.881, 0.9256, 0.7966], ["O", 0.2909, 0.3195, 0.7144], ["Ti", 0.4624, 0.4624, 0.6833], ["O", 0.7785, 0.526, 0.338], ["O", 0.5043, 0.4973, 0.2871], ["O", 0.3798, 0.5611, 0.7132], ["O", 0.5627, 0.1187, 0.6523], ["O", 0.4375, 0.4347, 0.5136], ["Ti", 0.9544, 0.5664, 0.3847], ["Ti", 0.5588, 0.8962, 0.3457], ["O", 0.3037, 0.116, 0.6703], ["Ti", 0.1761, 0.1029, 0.4428], ["O", 0.4662, 0.2495, 0.5768], ["Ti", 0.3164, 0.6702, 0.6832], ["Ti", 0.0219, 0.8134, 0.5505], ["Ti", 0.8433, 0.6462, 0.661], ["O", 0.8151, 0.7878, 0.3488], ["O", 0.6198, 0.6433, 0.5693], ["O", 0.4139, 0.4257, 0.6137], ["Ti", 0.004, 0.1739, 0.6718], ["O", 0.8344, 0.1244, 0.6514], ["O", 0.6743, 0.6998, 0.4552], ["Ti", 0.4963, 0.3627, 0.4618], ["O", 0.6515, 0.4304, 0.508], ["O", 0.5097, 0.4626, 0.4016], ["O", 0.956, 0.3409, 0.2417], ["O", 0.1934, 0.9943, 0.3128], ["Ti", 0.2036, 0.4092, 0.7433], ["O", 0.2639, 0.2283, 0.3844], ["Ti", 0.4525, 0.0561, 0.4295], ["Ti", 0.1281, 0.9661, 0.6503], ["O", 0.774, 0.9057, 0.5875], ["Lu", 0.8934, 0.8417, 0.4302], ["Ti", 0.431, 0.8681, 0.5205], ["O", 0.1612, 0.549, 0.7305], ["O", 0.9881, 0.014, 0.2757], ["O", 0.0414, 0.2208, 0.7553], ["O", 0.2127, 0.1136, 0.7871], ["O", 0.5997, 0.6482, 0.7947], ["O", 0.2866, 0.4486, 0.8096], ["O", 0.728, 0.4907, 0.6102], ["O", 0.7139, 0.9611, 0.3054], ["Ti", 0.2034, 0.5229, 0.4016], ["Ti", 0.6839, 0.6164, 0.3124], ["O", 0.181, 0.6069, 0.6298], ["Ti", 0.0717, 0.3323, 0.506], ["O", 0.9129, 0.3913, 0.616], ["O", 0.4647, 0.7106, 0.6294], ["O", 0.5218, 0.2889, 0.3255], ["Ti", 0.1115, 0.1344, 0.3265], ["Lu", 0.4028, 0.5833, 0.5539], ["O", 0.4135, 0.7678, 0.3065], ["O", 0.9994, 0.7402, 0.4045], ["O", 0.4844, 0.5192, 0.8967], ["Ti", 0.4048, 0.6048, 0.2949], ["O", 0.477, 0.3492, 0.806], ["O", 0.3182, 0.19, 0.8945], ["Ti", 0.1709, 0.8203, 0.4444], ["O", 0.0598, 0.1376, 0.6067], ["O", 0.0326, 0.0254, 0.7001], ["O", 0.5205, 0.0631, 0.5008], ["O", 0.1378, 0.6406, 0.4195], ["O", 0.0338, 0.0302, 0.392], ["Ti", 0.6757, 0.34, 0.3649], ["O", 0.9543, 0.5958, 0.6851], ["O", 0.4225, 0.0796, 0.7478], ["O", 0.1521, 0.7772, 0.5167], ["O", 0.5692, 0.687, 0.3414], ["Ti", 0.0426, 0.0657, 0.7713], ["Ti", 0.3907, 0.9917, 0.6862], ["O", 0.9494, 0.8098, 0.6262], ["Lu", 0.2647, 0.232, 0.5624], ["Ti", 0.6435, 0.773, 0.6395], ["O", 0.5518, 0.8058, 0.5212], ["O", 0.9038, 0.2039, 0.5342], ["H", 0.0417, 0.3827, 0.2236], ["H", 0.2435, 0.9955, 0.3449], ["H", 0.2563, 0.0282, 0.2836], ["H", 0.3166, 0.462, 0.2179], ["H", 0.4173, 0.4455, 0.918], ["H", 0.4082, 0.2336, 0.8801], ["H", 0.265, 0.1501, 0.8625], ["H", 0.5665, 0.3769, 0.7927]]}, "structure_after_r2scan": {"lattice_angstrom": [[11.46, 0.0, 0.0], [-5.73, 9.924, 0.0], [0.0, 0.0, 25.082]], "sites_fractional": [["Mo", 0.1637, 0.7187, 0.0752], ["Se", 0.8306, 0.3847, 0.0089], ["Se", 0.8304, 0.3842, 0.1413], ["Mo", 0.3306, 0.0516, 0.0752], ["Se", 0.9972, 0.7185, 0.0091], ["Se", 0.9971, 0.7178, 0.142], ["Mo", 0.163, 0.2164, 0.0747], ["Se", 0.8304, 0.8842, 0.0096], ["Se", 0.8304, 0.8851, 0.1419], ["Mo", 0.331, 0.5524, 0.0755], ["Se", 0.9965, 0.2173, 0.0086], ["Se", 0.9981, 0.2177, 0.1413], ["Mo", 0.4976, 0.8846, 0.0759], ["Se", 0.1642, 0.552, 0.009], ["Se", 0.1634, 0.5521, 0.1407], ["Mo", 0.4987, 0.3846, 0.0746], ["Se", 0.1632, 0.0499, 0.0088], ["Se", 0.1644, 0.0519, 0.1418], ["Mo", 0.6637, 0.7173, 0.0758], ["Se", 0.3305, 0.3854, 0.0094], ["Se", 0.3312, 0.383, 0.14], ["Mo", 0.8307, 0.0516, 0.0754], ["Se", 0.4981, 0.7188, 0.0095], ["Se", 0.4973, 0.7175, 0.1424], ["Mo", 0.6636, 0.2177, 0.0751], ["Se", 0.3314, 0.8848, 0.0093], ["Se", 0.3303, 0.8852, 0.1418], ["Mo", 0.8308, 0.5515, 0.0753], ["Se", 0.4973, 0.2175, 0.0085], ["Se", 0.4974, 0.2183, 0.1415], ["Mo", 0.9975, 0.8846, 0.0758], ["Se", 0.6655, 0.5525, 0.0089], ["Se", 0.6635, 0.5496, 0.1416], ["Mo", 0.9972, 0.3842, 0.075], ["Se", 0.6636, 0.0505, 0.0093], ["Se", 0.6645, 0.0522, 0.1419], ["Ti", 0.9254, 0.0511, 0.5488], ["Ti", 0.7066, 0.7898, 0.5187], ["O", 0.5252, 0.3395, 0.6998], ["Ti", 0.0046, 0.4568, 0.6796], ["O", 0.5264, 0.8093, 0.4031], ["O", 0.2109, 0.3805, 0.5516], ["Ti", 0.7688, 0.2254, 0.6467], ["Ti", 0.7445, 0.7621, 0.7575], ["O", 0.3562, 0.5739, 0.454], ["O", 0.1034, 0.1503, 0.4983], ["Ti", 0.1291, 0.6143, 0.5616], ["O", 0.8446, 0.9508, 0.487], ["Ti", 0.3715, 0.1944, 0.7345], ["O", 0.0445, 0.4644, 0.5204], ["O", 0.0275, 0.4636, 0.3532], ["O", 0.1565, 0.977, 0.5732], ["Ti", 0.8122, 0.8669, 0.2928], ["O", 0.2616, 0.9834, 0.4045], ["O", 0.8472, 0.3194, 0.7079], ["O", 0.575, 0.252, 0.4197], ["O", 0.2506, 0.2508, 0.2812], ["O", 0.5202, 0.0339, 0.3712], ["Ti", 0.5317, 0.1245, 0.5739], ["O", 0.6372, 0.6047, 0.6613], ["O", 0.3536, 0.1749, 0.4726], ["O", 0.9722, 0.6237, 0.5719], ["O", 0.69, 0.8344, 0.7027], ["O", 0.7116, 0.2242, 0.5702], ["Ti", 0.5102, 0.6406, 0.4103], ["O", 0.7365, 0.6995, 0.2558], ["O", 0.3028, 0.6868, 0.537], ["O", 0.1067, 0.3526, 0.4346], ["O", 0.7622, 0.2428, 0.3258], ["O", 0.4005, 0.8282, 0.7019], ["O", 0.8644, 0.4443, 0.4473], ["O", 0.8353, 0.6974, 0.724], ["Ti", 0.389, 0.3232, 0.327], ["O", 0.0854, 0.9159, 0.4736], ["O", 0.3174, 0.5311, 0.3531], ["O", 0.4137, 0.9354, 0.586], ["Ti", 0.5832, 0.4477, 0.5679], ["O", 0.291, 0.5053, 0.2432], ["O", 0.8584, 0.7453, 0.5148], ["O", 0.102, 0.3453, 0.6693], ["O", 0.1996, 0.8567, 0.6667], ["Ti", 0.4608, 0.4717, 0.8282], ["O", 0.0171, 0.2145, 0.331], ["O", 0.3544, 0.866, 0.4534], ["Ti", 0.943, 0.3131, 0.3119], ["Lu", 0.8343, 0.4221, 0.5364], ["O", 0.8815, 0.9067, 0.7931], ["O", 0.2934, 0.3046, 0.71], ["Ti", 0.4632, 0.448, 0.6789], ["O", 0.7579, 0.4853, 0.3457], ["O", 0.4966, 0.4826, 0.2869], ["O", 0.3807, 0.5463, 0.7093], ["O", 0.5717, 0.1144, 0.6505], ["O", 0.431, 0.412, 0.5089], ["Ti", 0.942, 0.542, 0.3933], ["Ti", 0.5557, 0.9018, 0.343], ["O", 0.3056, 0.1055, 0.6639], ["Ti", 0.1751, 0.0894, 0.4387], ["O", 0.4729, 0.2434, 0.5726], ["Ti", 0.3194, 0.6586, 0.6809], ["Ti", 0.017, 0.8021, 0.5472], ["Ti", 0.8444, 0.6331, 0.6563], ["O", 0.8173, 0.7633, 0.3477], ["O", 0.6143, 0.6319, 0.5615], ["O", 0.4159, 0.4148, 0.6089], ["Ti", 0.0109, 0.1659, 0.6699], ["O", 0.8406, 0.1141, 0.6498], ["O", 0.6633, 0.6994, 0.449], ["Ti", 0.5021, 0.3563, 0.4571], ["O", 0.6543, 0.4268, 0.5038], ["O", 0.5016, 0.4511, 0.3967], ["O", 0.991, 0.3745, 0.245], ["O", 0.2032, 0.9957, 0.3046], ["Ti", 0.2114, 0.3999, 0.7413], ["O", 0.2589, 0.2178, 0.3799], ["Ti", 0.4424, 0.0555, 0.4319], ["Ti", 0.1316, 0.9573, 0.6468], ["O", 0.7733, 0.8941, 0.5848], ["Lu", 0.8887, 0.8286, 0.4281], ["Ti", 0.43, 0.8659, 0.5212], ["O", 0.1652, 0.5375, 0.7299], ["O", 0.9774, 0.9923, 0.2766], ["O", 0.0449, 0.2068, 0.7528], ["O", 0.2164, 0.105, 0.7844], ["O", 0.5958, 0.6145, 0.7916], ["O", 0.2945, 0.4347, 0.8064], ["O", 0.7302, 0.48, 0.6062], ["O", 0.7202, 0.9536, 0.3128], ["Ti", 0.205, 0.5183, 0.4089], ["Ti", 0.6785, 0.5948, 0.3135], ["O", 0.1808, 0.5977, 0.6301], ["Ti", 0.0758, 0.3181, 0.5061], ["O", 0.9183, 0.3824, 0.6152], ["O", 0.4646, 0.6981, 0.6258], ["O", 0.4986, 0.2519, 0.3138], ["Ti", 0.1051, 0.1215, 0.3233], ["Lu", 0.3996, 0.5702, 0.5472], ["O", 0.4334, 0.7802, 0.2949], ["O", 0.9901, 0.7195, 0.4067], ["O", 0.5023, 0.5312, 0.8959], ["Ti", 0.4134, 0.6109, 0.2934], ["O", 0.4872, 0.3281, 0.7989], ["O", 0.3188, 0.2579, 0.8797], ["Ti", 0.1663, 0.81, 0.4429], ["O", 0.0645, 0.1258, 0.6047], ["O", 0.0344, 0.0119, 0.6973], ["O", 0.5221, 0.062, 0.5005], ["O", 0.144, 0.6372, 0.4211], ["O", 0.033, 0.0155, 0.3887], ["Ti", 0.6477, 0.2934, 0.3519], ["O", 0.9585, 0.5876, 0.6821], ["O", 0.4187, 0.0625, 0.7416], ["O", 0.148, 0.7658, 0.5152], ["O", 0.5778, 0.6794, 0.3376], ["Ti", 0.0438, 0.0505, 0.7685], ["Ti", 0.3909, 0.9783, 0.6792], ["O", 0.9479, 0.7989, 0.623], ["Lu", 0.2698, 0.2182, 0.5597], ["Ti", 0.6429, 0.7609, 0.6373], ["O", 0.5549, 0.8109, 0.5186], ["O", 0.9086, 0.1905, 0.5341], ["H", 0.0863, 0.4304, 0.2364], ["H", 0.2373, 0.979, 0.338], ["H", 0.2765, 0.0319, 0.2795], ["H", 0.2792, 0.4154, 0.238], ["H", 0.4343, 0.4805, 0.9227], ["H", 0.38, 0.234, 0.8963], ["H", 0.2795, 0.1937, 0.8501], ["H", 0.5759, 0.366, 0.7829]]}, "definitions": "The barrier for holes is the channel's valence edge less the insulator's, and that for electrons is the insulator's conduction edge less the channel's. By our own rule, the glass's valence edge passes over one filled level for every 20 anions, which in oxides usually puts it 0.2 to 0.7 eV under the highest, and with nitrogen can put it further. Its conduction edge passes over up to as many empty levels that are spread over fewer than ten atoms.", "run_times": ["r²SCAN and HSE06 on the channel in our DFT code, 2 runs (3 to 12 atoms): 10 to 58 s each on 16 vCPUs (AMD EPYC).", "melt, quench and vibrations of the glass with PET-MAD, 6 runs (106 atoms): 2,123 to 3,692 s each on 4 vCPUs (AMD EPYC).", "r²SCAN relaxation of the glass in our DFT code, 6 runs (106 atoms): 221 to 497 s each on 16 vCPUs (AMD EPYC).", "levels of the glass in our DFT code, once with HSE06 and twice with dielectric-dependent PBE0, 6 runs (106 atoms): 310 to 651 s each on 16 vCPUs (AMD EPYC, Intel Xeon).", "melt and quench of the film with PET-MAD, 16 runs (133 atoms): 1,618 to 2,297 s each on 4 vCPUs (AMD EPYC).", "relaxation of the sheet on the film with PET-MAD and D3, 16 runs (169 atoms): 446 to 857 s each on 4 vCPUs (AMD EPYC).", "r²SCAN+rVV10 relaxation of the stack in our DFT code, 15 runs (169 atoms): 89 to 250 s each on 16 vCPUs (AMD EPYC).", "r²SCAN+rVV10 relaxation of the stack in our DFT code, with no result as it stopped with an error, 2 runs: 233 to 266 s each on 16 vCPUs (AMD EPYC, Intel Xeon)."]}